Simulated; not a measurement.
{"formula": "CuInZrSeS2", "space_group": "Cmcm", "property": "infrared spectrum", "method": {"name": "r²SCAN, from the harmonic vibrations at Γ and the Born charges", "program": "dft", "known_error": "In our tests of r²SCAN on 200 measured infrared and Raman lines of 41 crystals, half of the frequencies were within 1.6% and nine in ten within 7%, soft ones worst, but no intensity was compared with a measurement."}, "notes": ["By symmetry, the optical modes are 5Ag + 4B1g + B2g + 5B3g, seen in Raman spectra alone; 6B1u + 6B2u + 4B3u, seen in infrared spectra alone; and 2Au, seen in neither.", "Only a few kinds of bond are examined in naming a mode's motion, so it may also stretch others.", "The lines are at their harmonic, transverse frequencies. Stability away from Γ wasn't calculated. Intensities are areas, averaged over directions and for a mole of the formula as it's written. A relative one has the largest as 100, and is null where symmetry forbids the line. Brackets give the direction of the field that is absorbed. Only the main shares of the kinetic energy are given.", "The remaining notes are on the crystal's structure and ground state.", "r²SCAN puts Cu's and Ag's filled d levels too high, so such a compound's gap is typically 0.6 to 1.1 eV too narrow, and can close."], "caution": "Some of these results are doubtful; see the notes after them.", "values": {"infrared_active_lines": 16, "strongest_line_cm-1": 143, "its_intensity_km_per_mol": 1479, "total_intensity_km_per_mol": 3716, "highest_polar_longitudinal_frequency_cm-1": 317, "lines": [{"frequency_cm-1": 19, "symmetry": "B1u (∥ c)", "relative_intensity": 1, "raman_active": false, "kinetic_energy": "In 68%"}, {"frequency_cm-1": 23, "symmetry": "B1g", "relative_intensity": null, "raman_active": true, "kinetic_energy": "In 98%"}, {"frequency_cm-1": 27, "symmetry": "B3u (∥ a)", "relative_intensity": 4, "raman_active": false, "kinetic_energy": "In 70%, Zr 15%"}, {"frequency_cm-1": 44, "symmetry": "B3g", "relative_intensity": null, "raman_active": true, "kinetic_energy": "In 99%"}, {"frequency_cm-1": 47, "symmetry": "Ag", "relative_intensity": null, "raman_active": true, "kinetic_energy": "In 88%"}, {"frequency_cm-1": 58, "symmetry": "B2u (∥ b)", "relative_intensity": 16, "raman_active": false, "kinetic_energy": "In 70%"}, {"frequency_cm-1": 66, "symmetry": "Au", "relative_intensity": null, "raman_active": false, "kinetic_energy": "Zr 80%, S 20%"}, {"frequency_cm-1": 71, "symmetry": "B1g", "relative_intensity": null, "raman_active": true, "kinetic_energy": "Cu 64%, Se 34%"}, {"frequency_cm-1": 71, "symmetry": "B3u (∥ a)", "relative_intensity": 3, "raman_active": false, "kinetic_energy": "Cu 54%, Zr 27%"}, {"frequency_cm-1": 75, "symmetry": "B1u (∥ c)", "relative_intensity": 34, "raman_active": false, "kinetic_energy": "Zr 52%, S 31%"}, {"frequency_cm-1": 77, "symmetry": "Ag", "relative_intensity": null, "raman_active": true, "kinetic_energy": "Cu 46%, Se 30%"}, {"frequency_cm-1": 87, "symmetry": "B1u (∥ c)", "relative_intensity": 13, "raman_active": false, "kinetic_energy": "Zr 49%, S 31%, Cu 19%"}, {"frequency_cm-1": 109, "symmetry": "B2u (∥ b)", "relative_intensity": 0, "raman_active": false, "kinetic_energy": "Cu 36%, Zr 32%, S 27%"}, {"frequency_cm-1": 110, "symmetry": "B3g", "relative_intensity": null, "raman_active": true, "kinetic_energy": "Cu 74%, S 25%"}, {"frequency_cm-1": 143, "symmetry": "B3u (∥ a)", "relative_intensity": 100, "raman_active": false, "kinetic_energy": "S 56%, Zr 35%"}, {"frequency_cm-1": 147, "symmetry": "Au", "relative_intensity": null, "raman_active": false, "kinetic_energy": "S 80%, Zr 20%"}, {"frequency_cm-1": 154, "symmetry": "B1u (∥ c)", "relative_intensity": 35, "raman_active": false, "kinetic_energy": "Se 64%, Cu 21%"}, {"frequency_cm-1": 161, "symmetry": "B2u (∥ b)", "relative_intensity": 1, "raman_active": false, "kinetic_energy": "Zr 54%, Cu 20%, Se 20%"}, {"frequency_cm-1": 162, "symmetry": "B1g", "relative_intensity": null, "raman_active": true, "kinetic_energy": "Se 64%, Cu 34%"}, {"frequency_cm-1": 171, "symmetry": "B3u (∥ a)", "relative_intensity": 3, "raman_active": false, "kinetic_energy": "Se 63%, Cu 24%"}, {"frequency_cm-1": 182, "symmetry": "Ag", "relative_intensity": null, "raman_active": true, "kinetic_energy": "Se 63%, Cu 35%"}, {"frequency_cm-1": 184, "symmetry": "B3g", "relative_intensity": null, "raman_active": true, "kinetic_energy": "Se 92%"}, {"frequency_cm-1": 201, "symmetry": "B2u (∥ b)", "relative_intensity": 4, "raman_active": false, "kinetic_energy": "Se 46%, Zr 38%"}, {"frequency_cm-1": 221, "symmetry": "B1g", "relative_intensity": null, "raman_active": true, "kinetic_energy": "S 98%"}, {"frequency_cm-1": 222, "symmetry": "B2g", "relative_intensity": null, "raman_active": true, "kinetic_energy": "S 100%"}, {"frequency_cm-1": 240, "symmetry": "B1u (∥ c)", "relative_intensity": 12, "raman_active": false, "kinetic_energy": "S 48%, Zr 42%"}, {"frequency_cm-1": 256, "symmetry": "B3g", "relative_intensity": null, "raman_active": true, "kinetic_energy": "S 83%"}, {"frequency_cm-1": 262, "symmetry": "Ag", "relative_intensity": null, "raman_active": true, "kinetic_energy": "S 92%"}, {"frequency_cm-1": 272, "symmetry": "B2u (∥ b)", "relative_intensity": 5, "raman_active": false, "kinetic_energy": "S 64%, Zr 32%"}, {"frequency_cm-1": 296, "symmetry": "B2u (∥ b)", "relative_intensity": 18, "raman_active": false, "kinetic_energy": "S 71%, Zr 19%", "motion": "stretches Cu–S"}, {"frequency_cm-1": 297, "symmetry": "B1u (∥ c)", "relative_intensity": 0, "raman_active": false, "kinetic_energy": "S 69%, Cu 20%", "motion": "stretches Cu–S"}, {"frequency_cm-1": 297, "symmetry": "Ag", "relative_intensity": null, "raman_active": true, "kinetic_energy": "S 94%"}, {"frequency_cm-1": 301, "symmetry": "B3g", "relative_intensity": null, "raman_active": true, "kinetic_energy": "S 84%", "motion": "stretches Cu–S"}]}, "structure": {"cell": {"a": 3.74, "b": 14.302, "c": 10.024}, "sites": [["Cu", "4c", 0, 0.464, 0.25], ["In", "4c", 0, 0.7577, 0.25], ["Zr", "4a", 0, 0, 0], ["Se", "4c", 0, 0.0745, 0.25], ["S", "8f", 0, 0.3806, 0.0572]], "relaxed_in": "r²SCAN", "starting_structure": "a calculated one from the Open Quantum Materials Database"}, "ground_state": {"method": "r²SCAN", "program": "dft", "energy_above_hull_meV_per_atom": 82, "magnetic_order": "none"}, "notes_on_the_results": {"notes": ["The Born charges, as means over directions and each element's atoms, are −0.06 for Cu, 2.67 for In, 6.09 for Zr, −2.81 for Se and −2.95 for S. A line's dipole needn't follow from the mean Born charges, since their principal values run from −0.61 to 0.27 for Cu, from 1.78 to 3.81 for In, from 2.93 to 8.27 for Zr, from −4.80 to −1.53 for Se and from −4.07 to −1.70 for S.", "The lowest vibration at Γ, at 19 cm⁻¹, is too near zero to tell whether the crystal would distort."]}, "run_times": {"this_property": ["r²SCAN DFPT Γ-point phonons, permittivity and Born charges with their ground state (12 atoms, 144 k-points, further k-points of its own for the field's response): 3.8 min on 16 vCPUs (Intel Xeon).", "r²SCAN DFPT Γ-point phonons with their ground state (12 atoms, 648 k-points): 4.7 min on 16 vCPUs (Intel Xeon).", "Together these used 2.3 vCPU-hours."]}}